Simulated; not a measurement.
{"formula": "Cu2In2Te3S", "space_group": "C2", "property": "orbital make-up of the electronic states", "method": {"name": "r²SCAN+rVV10, with Löwdin's projections of the states", "program": "our DFT code", "known_error": "In our tests on 61 crystals, our DFT code and VASP agreed within 0.05 eV on a centre and 1 point on a share nine times in ten, but another choice of orbitals often changes a share by 10 to 60% of itself, and typically moves a centre by 0.1 eV, or by 0.3 for an early metal's d and 0.7 for a metal's p."}, "notes": ["Our DFT code projects the states on free atoms' orbitals, made orthogonal by Löwdin's method, and our own script averages over energy, so counts and shares are approximate.", "A shell's centre is the mean energy of the middle 80% of its filled states, over all its element's atoms, and its marks are the means around their 10% and 90% points. Its count includes its share of the bonds, so a formally empty shell has one too.", "Energies are from the valence-band top, and states are counted down to −12 eV, or −17 for In 5s, In 5p, Te 5s, Te 5p and S 3p. A shell may have gaps between its marks, so its centre is a mean and needn't be a level. Weight in a distant band can pull a mark far out, and the centre too.", "The shares of the highest filled and the lowest empty state are means over any states that are degenerate with them. Those within 0.3 eV can differ, since a flatter band nearby can outweigh that state.", "The rest of the states lies in shells that aren't named, such as most elements' outer s, or in no orbital, as between the atoms. Most metals' empty p shells aren't projected on, so their neighbours' counts and shares take in part of that weight.", "These states are calculated without spin–orbit coupling, which would split In 5p and Te 5p, and could mix or swap the make-up of the band edges.", "The remaining notes are on the crystal's structure and ground state.", "The ground state's two gaps alone don't show whether spin–orbit coupling has inverted the bands.", "r²SCAN+rVV10 puts Cu's and Ag's filled d levels too high, so such a compound's gap is typically 0.6 to 1.1 eV too narrow, and can close.", "With spin–orbit coupling a gap in r²SCAN+rVV10 is usually too narrow, unless the bands are inverted, so it needn't be nearer the real one than the gap without."], "caution": "Some of these results are doubtful; see the notes after them.", "values": {"filled_shells": {"Cu 3d": {"electrons_per_atom": 9.8, "centre_eV": -2.17, "lower_mark_eV": -3.6, "upper_mark_eV": -1.1}, "In 5s": {"electrons_per_atom": 1.1, "centre_eV": -6.51, "lower_mark_eV": -11.9, "upper_mark_eV": -2.7}, "In 5p": {"electrons_per_atom": 1.7, "centre_eV": null, "lower_mark_eV": null, "upper_mark_eV": -1.5}, "Te 5s": {"electrons_per_atom": 1.7, "centre_eV": -11.66, "lower_mark_eV": -12.3, "upper_mark_eV": -7.9}, "Te 5p": {"electrons_per_atom": 4.5, "centre_eV": -3.19, "lower_mark_eV": -5.7, "upper_mark_eV": -0.8}, "S 3p": {"electrons_per_atom": 4.7, "centre_eV": -4.31, "lower_mark_eV": -6.3, "upper_mark_eV": -1.4}}, "shares_within_0.3_eV_of_the_valence_band_top_percent": {"Te 5p": 48, "Cu 3d": 34, "S 3p": 11, "In 5p": 2, "Te 5s": 1, "the rest": 3}, "shares_within_0.3_eV_of_the_conduction_band_bottom_percent": {"In 5s": 27, "Te 5p": 24, "Te 5s": 11, "Cu 3d": 5, "S 3p": 4, "In 5p": 4, "the rest": 24}, "shares_of_the_highest_filled_state_percent": {"Te 5p": 55, "Cu 3d": 30, "S 3p": 10, "In 5p": 1, "Te 5s": 1, "the rest": 3}, "shares_of_the_lowest_empty_state_percent": {"In 5s": 30, "Te 5p": 19, "Te 5s": 14, "Cu 3d": 4, "In 5p": 3, "S 3p": 1, "the rest": 29}}, "structure": {"cell": {"a": 13.473, "b": 6.014, "c": 6.04, "beta": 116.6}, "sites": [["Cu", "4c", 0.1131, 0, 0.8351], ["In", "4c", 0.1203, 0.4564, 0.3844], ["Te", "2a", 0, 0.759, 0], ["Te", "4c", 0.2492, 0.7257, 0.7884], ["S", "2b", 0, 0.2036, 0.5]], "relaxed_in": "r²SCAN+rVV10", "starting_structure": "a calculated one from the Open Quantum Materials Database"}, "ground_state": {"method": "r²SCAN+rVV10", "program": "our DFT code", "energy_above_hull_meV_per_atom": 20, "magnetic_order": "none"}, "notes_on_the_results": {"notes": ["Part of In 5p lies far down, among the s bands, which pull its lower mark down to −12.4 eV, and can pull its centre too, which comes out at −5.28 eV, so neither is given as a value.", "At the conduction-band bottom the band is so light that few k-points lie near it, so the shares within 0.3 eV of it may be off by 10 points."]}, "run_times": {"this_property": ["Our DFT code, r²SCAN+rVV10 single point with density of states (8 atoms, 6×6×6 k-mesh, 1,210-point k-mesh for the density of states): 45 s on 16 vCPUs (AMD EPYC)."]}}